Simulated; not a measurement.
{"formula": "La2HBr3", "space_group": "C2/m", "property": "band gap", "method": {"name": "HSE06, without phonons or spin–orbit coupling", "program": "dft", "known_error": "We have no test on such magnets, and in our tests on 44 magnetic insulators of 3d metals HSE06 missed the measured gap by 0.7 eV on average."}, "notes": ["Whether the gap is direct is judged in the zone of the magnetic cell, which is twice as large as the crystal's primitive cell and folds its bands.", "The remaining notes are on the crystal's structure and ground state.", "r²SCAN+rVV10 can choose the wrong magnetic order, or give one to a crystal that really has none."], "caution": "The crystal's structure or ground state is in some doubt; see the notes after the results.", "structure": {"cell": {"a": 16.972, "b": 4.109, "c": 11.086, "beta": 118.08}, "sites": [["La", "4i", 0.1005, 0, 0.4652], ["La", "4i", 0.3623, 0, 0.2084], ["H", "4i", 0.0643, 0, 0.6519], ["Br", "4i", 0.1563, 0, 0.0075], ["Br", "4i", 0.2575, 0, 0.3701], ["Br", "4i", 0.4515, 0, 0.762]], "relaxed_in": "r²SCAN+rVV10", "starting_structure": "a calculated one from the Alexandria database"}, "values": {"band_gap_eV": 0.4, "gap_type": "indirect", "least_direct_gap_eV": 0.62, "sizes_of_the_largest_moments_within_atomic_spheres_μB": {"La": 0.11}}, "ground_state": {"method": "r²SCAN+rVV10", "program": "dft", "energy_above_hull_meV_per_atom": 53, "band_gap_eV": 0.24, "magnetic_order": "antiferromagnetic"}, "notes_on_the_results": {"notes": ["The remaining notes are on the crystal's structure and ground state.", "Against the structure on which the magnetic orders were first compared, the lowest one's relaxation strains the crystal by up to 1.2% and shifts atoms by up to 0.10 Å."]}, "run_times": {"this_property": ["HSE06 single point with band energies, 2 runs (24 atoms, 15 k-points, spin-polarised): 36 s (bands at 7 k-points) and 45 s (bands at 11 k-points) on 32 vCPUs (AMD EPYC)."]}}